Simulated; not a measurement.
{"formula": "WO(P2O7)", "space_group": "C2/m", "property": "pair of antisites", "of": {"defect": "O and P on each other's sites", "ends_as": "another defect, in which an exchanged atom lies far from the site that it was given", "charge": 0}, "method": {"name": "r²SCAN+rVV10 supercell, relaxed in a fixed cell", "program": "dft", "known_error": "It wasn't checked against measurement; in our tests larger cells changed it by up to 0.52 eV, and may change it by more where the two atoms aren't neighbours or leave their sites."}, "notes": ["Two nearby atoms of unlike elements, from among O and P, were exchanged in a supercell of 132 atoms that repeats every 12.0 Å, and all atoms were relaxed in the fixed cell.", "Only the neutral defect was calculated, though in a crystal with a gap a charged one may cost less.", "An element's sites are numbered in the order in which the structure lists them.", "The values leave out spin–orbit coupling.", "The remaining notes are on the crystal's structure and ground state.", "The gap in r²SCAN+rVV10 is typically 20 to 30% too narrow, by our tests."], "caution": "Some of these results are doubtful; see the notes after them.", "structure": {"cell": {"a": 15.392, "b": 5.148, "c": 6.901, "beta": 102.55}, "sites": [["W", "4i", 0.0996, 0, 0.2943], ["P", "4i", 0.3365, 0, 0.9531], ["P", "4i", 0.3406, 0, 0.3866], ["O", "4i", 0.0126, 0, 0.7554], ["O", "4i", 0.2424, 0, 0.3611], ["O", "4i", 0.24, 0, 0.8814], ["O", "4i", 0.3733, 0, 0.1872], ["O", "8j", 0.112, 0.2648, 0.1089], ["O", "8j", 0.1142, 0.2621, 0.5012]], "relaxed_in": "r²SCAN+rVV10", "starting_structure": "a calculated one from the Materials Project"}, "values": {"energy_to_exchange_two_nearby_atoms_eV": 9.04}, "ground_state": {"method": "r²SCAN+rVV10", "program": "dft", "energy_above_hull_meV_per_atom": 0, "magnetic_order": "none"}, "notes_on_the_results": {"notes": ["Those differ slightly, which adds to the error of any difference between the runs, and can by itself fail a check.", "The cheapest pair that stays exchanged is O3–P1 (3.15 Å), whose exchange takes 9.04 eV.", "The exchanged P ends 2.1 Å and the exchanged O ends 1.7 Å from the site that it was given, so the energy is that of what the swap turns into, and not of a plain pair of antisites. The distances that shorten by 0.4 Å or more, to under 3.6 Å, are 2 O–P from 3.09 to 1.62 Å, 1 O–P from 3.42 to 1.65 Å, 1 P–W from 3.93 to 3.17 Å, 1 P–W from 5.10 to 3.46 Å, 1 P–P from 3.25 to 2.76 Å, 1 O–W from 3.93 to 3.51 Å and 16 more, which may include new bonds. In all, 1 O and 1 P move by 1.7 to 2.1 Å.", "The exchanged atoms' moments: O +0.6 μB, against +0.0 on its own site. Each is counted in a sphere whose size follows the atom's shortest bond, so part of a change can come from that. It has a moment of 2.00 μB. The crystal's gap in r²SCAN+rVV10 is 2.53 eV, and the swap leaves 2.0 electrons in it, about 0.6 eV above the valence band, and 2.0 electrons in it, about 1.0 eV above the valence band. Further filled levels lie up to about 0.2 eV above the valence band.", "The final run's finer k-points lowered the swap's energy by 0.46 eV, which is included. A learned potential (PET-OMat) finds the crystal itself ready to distort, which may be its own error, so DFT started from the undistorted crystal. Other minima weren't looked for, and one may be lower. Also relaxed: O1–P1 (3.75 Å), 1.22 eV higher; O1–P1 (4.18 Å), 1.41 eV higher; O6–P1 (3.87 Å), 2.46 eV higher; O1–P2 (3.69 Å), 2.61 eV higher; O2–P2 (3.50 Å), 2.77 eV higher; O2–P1 (3.41 Å), 2.91 eV higher; O5–P1 (4.31 Å), 2.97 eV higher; O5–P1 (4.06 Å), 3.00 eV higher; O5–P1 (4.07 Å), 3.82 eV higher; O6–P1 (3.60 Å), 3.91 eV higher; O3–P2 (3.49 Å), 4.23 eV higher; O1–P2 (4.15 Å), 4.36 eV higher; and 11 more. O2–P2 (1.48 Å), O3–P2 (3.25 Å), O3–P1 (1.46 Å), O6–P2 (1.53 Å), O5–P1 (1.56 Å), O4–P1 (1.59 Å), O4–P2 (1.56 Å) and O2–P1 (3.43 Å) don't count, since on relaxing one of the two atoms goes back to its own site, or to another site of its element, or a like atom takes the site that it left. But the exchange of O2–P2 (1.48 Å) then leaves another defect, with an atom of O 2.1 Å from the nearest O site. That takes only about 5.8 eV, on the relaxation's k-points and with no further check, so the crystal may disorder more easily than its swap suggests. The relaxation kept any symmetry that the pair has, which may be all that stops its atoms from going back."]}, "run_times": {"this_property": ["The learned potential PET-OMat, relaxations of a supercell with an antisite pair, 2 runs (132 atoms): 4.2 min (13 defect positions) and 6.0 min (19 defect positions) on 16 vCPUs.", "r²SCAN+rVV10 relaxation in a fixed cell, 47 runs (132 atoms, 4 k-points): from 27 s (7 steps) to 11 min (spin-polarised, 25 steps) on 16 vCPUs, summing to 2.2 h.", "r²SCAN+rVV10 single point, 65 runs: from 6 s (22 atoms, 72 k-points) to 3.0 min (132 atoms, 12 k-points, spin-polarised) on 16 vCPUs, summing to 54 min.", "r²SCAN+rVV10 single point (22 atoms, 24 k-points): 11 s on 4 vCPUs (Intel Xeon).", "r²SCAN+rVV10 single point, 4 runs (132 atoms, 4 k-points, spin-polarised): 2.5 to 5.0 min each on 16 vCPUs (AMD EPYC), summing to 14 min.", "Together these used 56 vCPU-hours.", "Its runs, timed or not, include those on the perfect crystal."]}}